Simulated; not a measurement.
{"formula": "Fe(SO4)2", "space_group": "C2/m", "property": "Bader charges", "method": {"name": "r²SCAN+U+rVV10 (U = 2.5 eV on Fe), with Bader's analysis of the density", "program": "our DFT code", "known_error": "In our tests on over 100 crystals, our DFT code's and VASP's mean charges of an element differed by 0.01 e in the median, and by about 0.3 e at most, in perchlorates, where our DFT code's match a calculation with all the electrons."}, "notes": ["Sites are numbered by element in the order of the structure's list, and are given only where an element's atoms differ by 0.05 e or more.", "A Bader charge is not an oxidation state: in a salt it's usually smaller, and in an alloy it also counts how the atoms share the space.", "Our own script averages the atoms' charges, and gives any maximum of the density on a bond between two like atoms of a non-metal or metalloid to those atoms.", "Electrons between the atoms, as in an electride, count as an atom's unless the density has a maximum there.", "The remaining notes are on the crystal's structure and ground state.", "r²SCAN+U+rVV10 can choose the wrong magnetic order, or give one to a crystal that really has none."], "caution": "The crystal's structure or ground state is in some doubt; see the notes after the results.", "structure": {"cell": {"a": 8.175, "b": 5.27, "c": 6.115, "beta": 90.75}, "sites": [["Fe", "2a", 0, 0, 0], ["S", "4i", 0.3556, 0, 0.7508], ["O", "4i", 0.2343, 0, 0.9279], ["O", "4i", 0.2826, 0, 0.532], ["O", "8j", 0.0391, 0.2724, 0.2248]], "relaxed_in": "r²SCAN+U+rVV10 (U = 2.5 eV on Fe)", "starting_structure": "a calculated one from the Alexandria database"}, "values": {"mean_charges_e": {"Fe": 2.08, "S": 4.11, "O": -1.29}, "charges_of_unlike_sites_e": {"O1": -1.38, "O2": -1.14, "O3": -1.31}, "mean_basin_volumes_Å3": {"Fe": 7.5, "S": 3.4, "O": 14.6}}, "ground_state": {"method": "r²SCAN+U+rVV10", "program": "our DFT code", "energy_above_hull_meV_per_atom": 86, "magnetic_order": "ferromagnetic", "kind_of_order_is_decided_in_this_method": false}, "notes_on_the_results": {"notes": ["The remaining notes are on the crystal's structure and ground state.", "The crystal's relaxation moved far from the starting structure.", "The crystal's relaxation began in space group P-3m1 with 11 atoms in the primitive cell, and didn't keep that symmetry.", "The magnetic order is undecided, since the lowest states are too close to rank with confidence.", "The crystal comes out as a metal with its U, which suits insulators: a U favours moments, and an order of charges or orbitals that would open a gap can be missed."]}, "run_times": {"this_property": ["Our DFT code, r²SCAN+U+rVV10 single point with Bader charges (11 atoms, 672 k-points, spin-polarised): 34 s on 16 vCPUs (AMD EPYC)."]}}